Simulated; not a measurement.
{"title": "Dissociative adsorption, on bare Rh(111): SiCl₄ dissociates at its bond to Cl", "sort": "dissociative adsorption", "process": "Steps of this sort occur in chemical vapour and atomic layer deposition. These molecules and this surface are one of many combinations that were calculated for comparison, and need not be a working process.", "equation": "SiCl₄ → SiCl₃* + Cl*", "notation": "A star marks what is bound to the surface.", "surface": "bare Rh(111)", "molecules": ["SiCl₄, silicon tetrachloride"], "series": [{"series": "on several surfaces: SiCl₄ dissociates at its bond to Cl", "what_changes": "the surface", "here": "bare Rh(111)"}, {"series": "on bare Rh(111): MCl₄ dissociates at its bond to Cl", "what_changes": "the central atom M", "here": "Si"}, {"series": "on bare Rh(111): SiL₄ dissociates at its bond to L", "what_changes": "the ligand L", "here": "Cl"}, {"series": "on bare Rh(111): a precursor of Si dissociates at its bond to Cl", "what_changes": "the rest of the precursor", "here": "SiCl₄"}], "method": {"slab": "The slab was cut from the bulk crystal, with 4 atomic layers. The lowest 2 are held at the bulk's places. The cell has r²SCAN+rVV10's own lattice constants. For this record DFT relaxed all but the 32 held atoms of the slab's 64 (Rh₆₄), in a periodic cell of 10.71 by 10.71 Å at 120° (0.99 nm²) that is 25 Å high.", "dft": "Plane-wave PAW DFT in our DFT code, with a cutoff of 510 eV (around which the plane waves fade out), a 3×3 mesh of k-points centred on Γ, Gaussian smearing of 0.2 eV and a dipole correction. Each gas is one molecule in a box, at the same cutoff. Structures were converged on r²SCAN+rVV10's own forces, to 0.03 eV/Å unless a doubt says otherwise, by our optimiser, in which a learned potential only chooses the next point. Each energy is then a single point with a search for lower electronic states, magnetic ones included. That search keeps the metal's magnetic order. The values in rev-vdW-DF2 and RPBE are such single points on r²SCAN+rVV10's structures, and not those methods' own minima or saddles. RPBE has no dispersion term, so can put a state that dispersion binds, as it does a large adsorbed molecule, far too high.", "search": "Paths were searched with the potential PET-MAD (PET-MAD-S 1.6, learned from r²SCAN without spin), with D3(BJ) added. From 6 choices of reacting atoms it relaxed 211 poses with the bonds half made, tried to climb from 35 of them to saddles, and drove the bonds from 20 other starts, and found 29 paths, repeats included. The choices were of these sorts: over one Rh atom; with the molecule's Si brought to a Rh atom bonded to nine Rh, and its Cl to a Rh atom bonded to nine Rh; with only the ligand brought to a Rh atom bonded to nine Rh. A second learned potential made 146 further searches for saddles and relaxed 200 poses of the adsorbed gas. 9 of the lowest paths were then tried in DFT. The record gives one that runs downhill from the gas if there is one, and otherwise the lowest, preferring those without side reactions. Each saddle has a negative curvature in DFT, and was followed down on both sides. A lower path, or another reaction altogether, may exist. Any barrier between the gas and the path's start wasn't searched for in DFT.", "zero_point_terms": "They are harmonic, from the vibrations of 6 atoms at and around the reacting bonds, with all the others held. Each is for r²SCAN+rVV10's own states, and needn't suit a method whose value is between others."}, "known_errors": ["This sort of step missed our check against measurements. Against 10 barriers from the gas to the dissociation of H₂, CH₄ and NH₃ on elemental metals, derived from experiments, r²SCAN+rVV10 was off by 0.34 eV on average (55% of their mean size), and too low in 9. Of 24 differences over 0.3 eV between those cases, r²SCAN+rVV10 had the right sign in 24, and was off by 0.26 eV (35%) on average. Most of the references are for a rigid face, where ours relaxes. That of H₂ on Ru is on the way in from the gas, where ours is a later saddle. No precursor was checked.", "In 97 random steps of this kind, searched with one potential, a second search with twice the tries found a path more than 0.1 eV lower, or one with no barrier, in 16, where barriers averaged 0.9 eV. Three slower ones hadn't ended, and neither search can find a mechanism that wasn't among its routes.", "On our structures, mostly of non-metals, VASP's single points repeated 133 of r²SCAN+rVV10's barriers to 0.008 eV on average (1% of their mean size), and 159 reaction energies to 0.012 eV (1%). A finer k-mesh moved such values by under 0.01 eV on average (under 1%), and by 0.17 eV at most.", "Energies are electronic ones, extrapolated to no smearing, with no zero-point, thermal or entropy terms and no spin–orbit coupling. They hold for this slab and coverage, and the slab's size wasn't varied for this case."], "doubts": ["Some of these results are doubtful; see the notes after them."], "reacting_bonds": {"site_and_mechanism": "with only the ligand brought to a Rh atom bonded to nine Rh", "bonds_to_break": ["Si65–Cl67"], "pairs_that_the_search_drew_together": ["Cl67–Rh55"]}, "outcome": "One saddle was found on the path.", "values": [{"quantity": "barrier", "definition": "The energy of the saddle less that of the path's start.", "eV": {"r²SCAN+rVV10": 0.29, "rev-vdW-DF2": 0.3, "RPBE": 0.57}, "agreement": "The slab's 2 methods with dispersion span 0.01 eV, or 3% of r²SCAN+rVV10's value.", "zero_point_term_to_add_eV": {"r²SCAN+rVV10": -0.01}}, {"quantity": "saddle's energy from the gas", "definition": "The energy of the saddle less that of the reactants apart. It's negative where the saddle lies below the gas's level.", "eV": {"r²SCAN+rVV10": -0.49, "rev-vdW-DF2": -0.21, "RPBE": 1.27}, "agreement": "The slab's 2 methods with dispersion agree on the sign, and span 0.28 eV, or 57% of r²SCAN+rVV10's value. RPBE, without dispersion, has the opposite sign to r²SCAN+rVV10.", "zero_point_term_to_add_eV": {"r²SCAN+rVV10": -0.01}}, {"quantity": "reverse barrier", "definition": "The energy of the saddle less that of the path's end.", "eV": {"r²SCAN+rVV10": 2.15, "rev-vdW-DF2": 2.02, "RPBE": 1.82}, "agreement": "The slab's 2 methods with dispersion span 0.13 eV, or 6% of r²SCAN+rVV10's value.", "zero_point_term_to_add_eV": {"r²SCAN+rVV10": 0.0}}, {"quantity": "largest rise", "definition": "Each method's own largest rise from one state to a later one, between the reactants and the products, among the states that it calculated. In r²SCAN+rVV10 it's from the path's start to the saddle.", "eV": {"r²SCAN+rVV10": 0.29, "rev-vdW-DF2": 0.3, "RPBE": 1.27}, "agreement": "The slab's 2 methods with dispersion span 0.01 eV, or 3% of r²SCAN+rVV10's value.", "zero_point_term_to_add_eV": {"r²SCAN+rVV10": -0.01}}, {"quantity": "adsorption energy", "definition": "The energy of the path's start less that of the reactants apart. It's negative where the gas binds, before it reacts. Only places near the reacting sites were searched.", "eV": {"r²SCAN+rVV10": -0.78, "rev-vdW-DF2": -0.51, "RPBE": 0.69}, "agreement": "The slab's 2 methods with dispersion agree on the sign, and span 0.27 eV, or 35% of r²SCAN+rVV10's value. RPBE, without dispersion, has the opposite sign to r²SCAN+rVV10.", "zero_point_term_to_add_eV": {"r²SCAN+rVV10": 0.01}}, {"quantity": "reaction energy", "definition": "The energy of the path's end less that of the reactants apart. It's negative where the step releases energy. The product is the minimum in which this path ends, and may not be the lowest.", "eV": {"r²SCAN+rVV10": -2.64, "rev-vdW-DF2": -2.24, "RPBE": -0.55}, "agreement": "The slab's 2 methods with dispersion agree on the sign, and span 0.40 eV, or 15% of r²SCAN+rVV10's value. RPBE, without dispersion, has the same sign as r²SCAN+rVV10.", "zero_point_term_to_add_eV": {"r²SCAN+rVV10": -0.01}}, {"quantity": "reaction energy to the lowest product found", "definition": "The same equation's energy, to the lowest product of a separate search over sites and conformers, which a learned potential proposed and DFT relaxed. No path to that product was calculated. This case's series take this value. Its route or site, before it relaxed: with only the ligand brought to a Rh atom bonded to nine Rh. In it Si65 is bonded to Cl68, Cl67, Cl69 and Rh54; Cl66 is bonded to Rh56, Rh57 and Rh53.", "eV": {"r²SCAN+rVV10": -2.78, "rev-vdW-DF2": -2.35, "RPBE": -0.68}, "agreement": "The slab's 2 methods with dispersion agree on the sign, and span 0.43 eV, or 15% of r²SCAN+rVV10's value. RPBE, without dispersion, has the same sign as r²SCAN+rVV10."}], "rate_constants": {"about": "log₁₀ of rates in s⁻¹ over one saddle at one site, by harmonic transition-state theory. Each takes its method's energies, and r²SCAN+rVV10's quantum vibrations of the atoms that the zero-point terms cover, with those under 50 cm⁻¹ raised to that. The spread is that of the methods with dispersion. It isn't the whole error, since tunnelling, other paths, anharmonic motion and the other atoms' entropy are left out. None is given where a barrier is too low for the theory, or from a molecule that the method binds by under 3kT. They haven't been checked against measurements, and aren't rates of growth or etching.", "tables": [{"of": "From the gas over the saddle. It's for a free site and an ideal gas at 1 Torr, and holds while adsorbed molecules mostly desorb again. None is given where they would mostly fill the site.", "rates": [{"celsius": 100, "log10_per_second": {"r²SCAN+rVV10": null, "rev-vdW-DF2": 3.8, "RPBE": -16.2}}, {"celsius": 200, "log10_per_second": {"r²SCAN+rVV10": null, "rev-vdW-DF2": 3.4, "RPBE": -12.4}}, {"celsius": 300, "log10_per_second": {"r²SCAN+rVV10": null, "rev-vdW-DF2": 3.2, "RPBE": -9.9}}, {"celsius": 400, "log10_per_second": {"r²SCAN+rVV10": null, "rev-vdW-DF2": 3.0, "RPBE": -8.1}}]}, {"of": "From the path's start over the saddle. The molecule can desorb instead, so this doesn't rank gases by how readily they react.", "rates": [{"celsius": 100, "log10_per_second": {"r²SCAN+rVV10": 8.5, "rev-vdW-DF2": 8.3, "RPBE": null}, "spread_in_decades": 0.2}, {"celsius": 200, "log10_per_second": {"r²SCAN+rVV10": 9.3, "rev-vdW-DF2": 9.2, "RPBE": null}, "spread_in_decades": 0.1}, {"celsius": 300, "log10_per_second": {"r²SCAN+rVV10": 9.8, "rev-vdW-DF2": 9.7, "RPBE": null}, "spread_in_decades": 0.1}, {"celsius": 400, "log10_per_second": {"r²SCAN+rVV10": 10.2, "rev-vdW-DF2": 10.1, "RPBE": null}, "spread_in_decades": 0.1}]}, {"of": "Backwards from the path's end over the saddle.", "rates": [{"celsius": 100, "log10_per_second": {"r²SCAN+rVV10": -16.3, "rev-vdW-DF2": -14.6, "RPBE": -11.8}, "spread_in_decades": 1.7}, {"celsius": 200, "log10_per_second": {"r²SCAN+rVV10": -10.2, "rev-vdW-DF2": -8.8, "RPBE": -6.6}, "spread_in_decades": 1.4}, {"celsius": 300, "log10_per_second": {"r²SCAN+rVV10": -6.2, "rev-vdW-DF2": -5.0, "RPBE": -3.2}, "spread_in_decades": 1.2}, {"celsius": 400, "log10_per_second": {"r²SCAN+rVV10": -3.4, "rev-vdW-DF2": -2.4, "RPBE": -0.8}, "spread_in_decades": 1.0}]}]}, "notes": ["In rev-vdW-DF2 the atoms' moments differ much from r²SCAN+rVV10's in the surface before the step, the path's start, the saddle and the path's end.", "In RPBE the atoms' moments differ much from r²SCAN+rVV10's in the surface before the step, the path's start, the saddle and the path's end."], "states": {"about": "All of these are r²SCAN+rVV10's, unless a key names another method. An atom's number is its place in the cell, and a bonded neighbour is any atom within about 1.3 times the sum of the covalent radii, which at a saddle can be a mere contact. Energies count from the surface before the step, with any arriving gas far away. An imaginary wavenumber is from DFT's curvature along a direction that the optimiser's model gave, so its size is a lower limit. Atoms' moments are Hirshfeld's. Where a molecule has no bound empty level, its LUMO is a state of its box. A d band's centre is taken from 10 eV below the Fermi level to 5 eV above. The dipole is the whole cell's, and is positive where its positive end is on top.", "in_order": [{"state": "the surface before the step", "is": "a minimum", "bonded_neighbours_Å": {"Rh55": "9 Rh at 2.66 to 2.68"}, "bader_charges_e": {"Rh55": -0.05}, "moments_muB": {"cell": 0.5, "Rh55": -0.46}, "work_function_eV": 5.22, "d_band_centres_from_the_fermi_level_eV": {"Rh55": -1.95}, "cell's_moment_by_method_muB": {"r²SCAN+rVV10": 0.5, "rev-vdW-DF2": 0.0, "RPBE": 0.0}, "dipole_e_Å": 0.01}, {"state": "the arriving gas", "is": "a molecule of SiCl₄", "lengths_Å": {"Si65–Cl67": 2.02}, "bonded_neighbours_Å": {"Si65": "Cl69 2.02, Cl68 2.02, Cl67 2.02, Cl66 2.02", "Cl67": "Si65 2.02"}, "bader_charges_e": {"Si65": 3.03, "Cl67": -0.76}, "homo_lumo_gap_eV": {"r²SCAN+rVV10": 7.08}}, {"state": "the path's start", "is": "a minimum", "energy_eV": -0.78, "lengths_Å": {"Si65–Cl67": 2.03, "Cl67–Rh55": 2.85}, "bonded_neighbours_Å": {"Rh55": "9 Rh at 2.67 to 2.71", "Si65": "Cl69 2.02, Cl67 2.03, Cl66 2.03, Cl68 2.03", "Cl67": "Si65 2.03"}, "bader_charges_e": {"Rh55": -0.02, "Si65": 3.01, "Cl67": -0.75, "sum over the atoms from the gas": 0.01}, "moments_muB": {"cell": 0.55, "Rh55": -0.43, "Si65": 0.0, "Cl67": -0.02}, "work_function_eV": 4.37, "dipole_e_Å": 0.46, "other_bonds_since_the_reactants": "Rh51–Cl66 and Rh56–Cl68 formed"}, {"state": "the saddle", "is": "a saddle", "energy_eV": -0.49, "lengths_Å": {"Si65–Cl67": 2.07, "Cl67–Rh55": 2.52}, "imaginary_wavenumber_per_cm": 139, "bonded_neighbours_Å": {"Rh55": "Cl67 2.52, 9 Rh at 2.71 to 2.83", "Si65": "Cl69 2.05, Cl66 2.07, Cl68 2.07, Cl67 2.07", "Cl67": "Si65 2.07, Rh55 2.52"}, "bader_charges_e": {"Rh55": -0.06, "Si65": 2.85, "Cl67": -0.72, "sum over the atoms from the gas": -0.05}, "moments_muB": {"cell": 0.87, "Rh55": -0.27, "Si65": 0.0, "Cl67": -0.02}, "work_function_eV": 4.64, "dipole_e_Å": 0.32, "other_bonds_since_the_reactants": "Rh51–Cl66 and Rh56–Cl68 formed"}, {"state": "the path's end", "is": "a minimum", "energy_eV": -2.64, "lengths_Å": {"Si65–Cl67": 4.09, "Cl67–Rh55": 3.68}, "bonded_neighbours_Å": {"Rh55": "Si65 2.23, 9 Rh at 2.69 to 2.72", "Si65": "Cl69 2.06, Cl68 2.16, Cl66 2.16, Rh55 2.23", "Cl67": "Rh58 2.39, Rh59 2.46, Rh54 2.46"}, "bader_charges_e": {"Rh55": -0.48, "Si65": 2.29, "Cl67": -0.41, "sum over the atoms from the gas": -0.21}, "moments_muB": {"cell": 1.3, "Rh55": -0.11, "Si65": 0.0, "Cl67": -0.03}, "work_function_eV": 5.21, "dipole_e_Å": 0.01, "other_bonds_since_the_reactants": "Rh51–Cl66, Rh54–Cl67, Rh55–Si65, Rh56–Cl68, Rh58–Cl67 and Rh59–Cl67 formed"}]}, "structures": {"about": "Positions in Å of the reacting groups and the atoms that hold them, with the vacuum along +z. The slab is periodic in its plane, so two bonded atoms may be printed a cell apart. The minima and saddles are r²SCAN+rVV10's.", "the path's start": "Rh51 2.66 1.54 12.54; Rh54 6.70 -0.78 12.49; Rh55 5.37 1.54 12.53; Rh56 4.02 3.89 12.54; Rh58 9.37 -0.77 12.50; Rh59 8.05 1.55 12.49; Si65 4.02 2.32 16.01; Cl66 2.36 1.36 15.32; Cl67 5.68 1.36 15.36; Cl68 4.02 4.23 15.32; Cl69 3.99 2.33 18.03", "the saddle": "Rh51 2.64 1.52 12.55; Rh54 6.70 -0.79 12.48; Rh55 5.34 1.55 12.71; Rh56 4.02 3.91 12.55; Rh58 9.37 -0.77 12.50; Rh59 8.05 1.55 12.48; Si65 4.39 2.11 15.43; Cl66 2.59 1.18 15.03; Cl67 6.15 1.09 15.05; Cl68 4.29 4.13 15.03; Cl69 4.40 2.10 17.48", "the path's end": "Rh51 2.63 1.53 12.57; Rh54 6.68 -0.78 12.54; Rh55 5.34 1.56 12.58; Rh56 4.01 3.92 12.57; Rh58 9.39 -0.78 12.53; Rh59 8.03 1.56 12.54; Si65 4.57 2.00 14.63; Cl66 2.58 1.28 15.05; Cl67 8.11 -0.04 14.41; Cl68 4.20 4.09 15.05; Cl69 5.58 1.42 16.32"}, "notes_on_the_results": {"doubts": ["In r²SCAN+rVV10 this slab is slightly lower with weak magnetic moments, which are probably an artefact of the functional."]}, "run_times": ["search for the step's paths with the learned potential PET-MAD and D3(BJ) (69 atoms): 2,328 s on 16 vCPUs (Intel Xeon).", "first guesses at the step's saddles with the learned potential PET-MAD and D3(BJ) (69 atoms): 378 s on 16 vCPUs (AMD EPYC).", "searches for saddles and their ends with a learned potential, and not DFT, 3 runs (69 atoms): 26 to 66 s each on one shared H100.", "turning groups about their bonds, with no energies: 2 s on 4 vCPUs (AMD EPYC).", "relaxations with a learned potential, and not DFT, 2 runs (69 atoms): 11 to 28 s each on one shared H100.", "checks of the proposed structures with the learned potential PET-MAD and D3(BJ), 2 runs (69 atoms): 12 to 68 s each on 8 vCPUs (AMD EPYC, Intel Xeon).", "r²SCAN+rVV10 relaxation in our DFT code, with the learned potential PET-MAD choosing the steps, 10 runs (64 to 69 atoms): 170 to 1,746 s each on 16 vCPUs (AMD EPYC, AMD EPYC 9755, Intel Xeon, Intel Xeon 6975P-C).", "r²SCAN+rVV10 single point in our DFT code, with a search for lower electronic states, 13 runs (64 to 69 atoms): 416 to 2,194 s each on 16 vCPUs (AMD EPYC, Intel Xeon).", "r²SCAN+rVV10 relaxation of a molecule in our DFT code, with the learned potential PET-MAD choosing the steps (5 atoms): 17 s on 8 vCPUs (AMD EPYC).", "r²SCAN+rVV10 single point of a molecule in our DFT code, with a search for lower electronic states (5 atoms): 17 s on 8 vCPUs (AMD EPYC).", "r²SCAN+rVV10 search for saddles and their ends in our DFT code, with the learned potential PET-MAD choosing the steps (69 atoms): 20,422 s on 16 vCPUs (Intel Xeon).", "search for the lowest product with the learned potential PET-MAD and D3(BJ) (69 atoms): 267 s on 16 vCPUs (Intel Xeon).", "rev-vdW-DF2 single point in our DFT code, with a search for lower electronic states, 2 runs (64 to 69 atoms): 252 to 355 s each on 16 vCPUs (AMD EPYC, Intel Xeon).", "RPBE single point in our DFT code, with a search for lower electronic states, 2 runs (64 to 69 atoms): 229 to 411 s each on 16 vCPUs (AMD EPYC, Intel Xeon).", "rev-vdW-DF2 single point of a molecule in our DFT code, with a search for lower electronic states (5 atoms): 14 s on 8 vCPUs (AMD EPYC).", "RPBE single point of a molecule in our DFT code, with a search for lower electronic states (5 atoms): 7 s on 8 vCPUs (AMD EPYC).", "rev-vdW-DF2 single points on 3 structures in our DFT code, with a search for lower electronic states (69 atoms): 850 s on 16 vCPUs (AMD EPYC).", "RPBE single points on 3 structures in our DFT code, with a search for lower electronic states (69 atoms): 796 s on 16 vCPUs (Intel Xeon).", "r²SCAN+rVV10 force constants by finite differences in our DFT code, 4 runs (64 to 69 atoms): 913 to 5,407 s each on 16 vCPUs (AMD EPYC, Intel Xeon, Intel Xeon 6975P-C).", "r²SCAN+rVV10 force constants by finite differences in our DFT code (5 atoms): 68 s on 8 vCPUs (AMD EPYC)."]}